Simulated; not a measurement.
{"material": "a (001) superlattice of rutile TiO₂ and SnO₂, with 7 and 1 planes of cations in turn, stress-free", "wanted": "its energy against competing phases", "series": ["a (001) superlattice of rutile TiO₂ and SnO₂, stress-free: the number of planes of each changes", "a (001) superlattice of rutile TiO₂ and another oxide, with 7 and 1 planes of cations in turn, stress-free: that oxide changes", "a (hkl) superlattice of rutile TiO₂ and SnO₂, with 7 and 1 planes of cations in turn, stress-free: the layers' plane changes"], "method": "Plane-wave PAW DFT in VASP 6.6.1 (a patched build, r10), at 0 K and without spin, in a neutral periodic cell, Ti₁₄Sn₂O₃₂. It has a cutoff of 600 eV, mostly the GW potentials, a correction for Pulay stress, and 8 k-points, moved a quarter of a step off Γ. The learned potential PET-MAD searched for distortions from 34 shaken starts, and PBEsol relaxed its lowest 3 minima and went on from the lowest. Each functional relaxed the atoms and the lattice itself, and went on downhill wherever a vibration at Γ was unstable, alone or with a strain, whose stiffness was taken from the learned potential. So only distortions with this cell's period were tried. Each other phase has its own search and relaxations, in a cell and on a k-mesh of its own. HSE06's energies are for the r²SCAN+rVV10 structures, as PBEsol's on a fine k-mesh plus the hybrid's change from it on a coarse one.", "definitions": "A formula unit is that of the undoped host, TiO₂, with its share of any added or missing atoms. Energies have no zero-point or thermal part, and no surfaces. A cell's framework is the bonds of the cations on Ti's sites, up to 1.3 times each one's mean length. The cell counts as its phase while it keeps most of the ideal framework's bonds, gains few others, and keeps roughly its shape, so it may be tilted, distorted, or rebuilt around a dopant. Coordinations are Hoppe's effective ones. Other compounds of these elements, which weren't tried, may lie lower.", "known_errors": ["Against measurements, where the first method is judged by marks that were set beforehand.", "The enthalpy from undoped rutile to anatase, brookite and α-PbO₂-type TiO₂, in r²SCAN+rVV10, PBEsol, the LDA and HSE06: 3 changes are off by 169%, 287%, 240% and 305% of their mean size (mark 50%); the sign is right in 0, 0, 0 and 0 of 3 (mark 100%). That misses.", "No superlattice has a check against measurements.", "No energy of splitting has a check against measurements.", "In four cases, finer k-meshes moved these energies by up to 1.5 meV per formula unit (6% of that difference), and HSE06's by up to 4 meV (1% of that one).", "The learned potential slightly favours polar forms. Of the first 135 cells that were searched again from another seed, two ended lower, by 1 and 4 meV per formula unit. "], "a_formula_unit_could_split_into": {"rutile TiO₂": 0.875, "rutile SnO₂": 0.125}, "its energy over the compounds into which it could split, in meV per formula unit": {"r²SCAN+rVV10": 35.0, "PBEsol": 36.1, "LDA": 39.7, "HSE06": 34.3, "methods_agree_on_the_sign": "yes"}, "each_phase_in_r²SCAN+rVV10": {"rutile": {"space_group": "Pmna", "a_b_c_A": [4.608, 4.608, 2.984], "volume_per_formula_unit_A3": 31.69, "mean_bond_A_and_coordination": {"Ti": [1.954, 5.9], "Sn": [2.047, 6.0]}, "framework's_bonds": {"ideal": 96, "lost": 0, "new": 0}, "largest_shift_from_an_ideal_site_A": 0.11, "HSE06_gap_eV": 3.48}, "rutile TiO₂": {"space_group": "P4_2/mnm", "a_b_c_A": [4.584, 4.584, 2.951], "volume_per_formula_unit_A3": 31.0, "mean_bond_A_and_coordination": {"Ti": [1.954, 6.0]}, "framework's_bonds": {"ideal": 48, "lost": 0, "new": 0}, "largest_shift_from_an_ideal_site_A": 0.0, "HSE06_gap_eV": 3.4}, "rutile SnO₂": {"space_group": "P4_2/mnm", "a_b_c_A": [4.747, 4.747, 3.201], "volume_per_formula_unit_A3": 36.07, "mean_bond_A_and_coordination": {"Sn": [2.061, 6.0]}, "framework's_bonds": {"ideal": 48, "lost": 0, "new": 0}, "largest_shift_from_an_ideal_site_A": 0.01, "HSE06_gap_eV": 2.91}}, "run_times": ["a search with the learned potential PET-MAD, 3 runs (24 to 48 atoms): 56 to 344 s each on 16 vCPUs (AMD EPYC).", "PBEsol relaxation in VASP, 6 runs (48 atoms): 359 to 1,243 s each on 32 vCPUs (AMD EPYC, Intel Xeon).", "PBEsol forces on displaced atoms in VASP, 5 runs (48 atoms): 1,037 to 2,371 s each on 32 vCPUs (AMD EPYC, Intel Xeon).", "r²SCAN+rVV10 relaxation in VASP, 2 runs (48 atoms): 938 to 2,734 s each on 32 vCPUs (Intel Xeon).", "PBEsol permittivity and Born charges by perturbation theory in VASP, 2 runs (48 atoms): 4,442 to 6,388 s each on 32 vCPUs (AMD EPYC, Intel Xeon).", "r²SCAN+rVV10 forces on displaced atoms in VASP, 5 runs (48 atoms): 1,572 to 1,900 s each on 32 vCPUs (AMD EPYC).", "r²SCAN+rVV10 relaxation under constant forces in VASP, 2 runs (48 atoms): 2,325 to 2,375 s each on 32 vCPUs (AMD EPYC).", "r²SCAN+rVV10 levels on a fine mesh in VASP (48 atoms): 682 s on 32 vCPUs (AMD EPYC).", "PBEsol relaxation under constant forces in VASP, 2 runs (48 atoms): 821 to 1,249 s each on 32 vCPUs (AMD EPYC).", "PBEsol levels on a fine mesh in VASP, 2 runs (48 atoms): 291 to 635 s each on 32 vCPUs (AMD EPYC).", "LDA relaxation in VASP, 2 runs (48 atoms): 428 to 1,363 s each on 32 vCPUs (AMD EPYC).", "LDA forces on displaced atoms in VASP, 3 runs (48 atoms): 1,158 to 1,727 s each on 32 vCPUs (AMD EPYC).", "LDA permittivity and Born charges by perturbation theory in VASP (48 atoms): 5,745 s on 32 vCPUs (AMD EPYC).", "LDA relaxation under constant forces in VASP (48 atoms): 1,160 s on 32 vCPUs (Intel Xeon).", "LDA levels on a fine mesh in VASP (48 atoms): 655 s on 32 vCPUs (AMD EPYC).", "HSE06 single point in VASP, 3 runs (24 to 48 atoms): 648 to 1,968 s each on 32 vCPUs (AMD EPYC, Intel Xeon).", "dielectric-dependent hybrid single point in VASP (48 atoms): 934 s on 32 vCPUs (AMD EPYC).", "PBEsol relaxation in VASP, 6 runs (24 atoms): 154 to 585 s each on 16 vCPUs (AMD EPYC, Intel Xeon).", "PBEsol forces on displaced atoms in VASP, 9 runs (24 atoms): 512 to 931 s each on 16 vCPUs (AMD EPYC, Intel Xeon).", "r²SCAN+rVV10 relaxation in VASP, 3 runs (24 atoms): 811 to 1,492 s each on 16 vCPUs (AMD EPYC).", "PBEsol permittivity and Born charges by perturbation theory in VASP, 2 runs (24 atoms): 1,226 to 1,533 s each on 16 vCPUs (AMD EPYC).", "r²SCAN+rVV10 forces on displaced atoms in VASP, 4 runs (24 atoms): 730 to 854 s each on 16 vCPUs (Intel Xeon).", "LDA relaxation in VASP, 2 runs (24 atoms): 320 to 877 s each on 16 vCPUs (AMD EPYC).", "LDA forces on displaced atoms in VASP, 2 runs (24 atoms): 286 to 532 s each on 16 vCPUs (AMD EPYC, Intel Xeon).", "PBEsol levels on a fine mesh in VASP, 2 runs (24 atoms): 229 to 295 s each on 16 vCPUs (AMD EPYC, Intel Xeon)."]}